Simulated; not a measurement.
{"formula": "Sr2Ca7Mg2", "space_group": "C2/m", "property": "Bader charges", "method": {"name": "r²SCAN, with Bader's analysis of the density", "program": "our DFT code", "known_error": "In our tests on over 100 crystals, our DFT code's and VASP's mean charges of an element differed by 0.01 e in the median, and by about 0.3 e at most, in perchlorates, where our DFT code's match a calculation with all the electrons."}, "notes": ["Sites are numbered by element in the order of the structure's list, and are given only where an element's atoms differ by 0.05 e or more.", "A Bader charge is not an oxidation state: in a salt it's usually smaller, and in an alloy it also counts how the atoms share the space.", "Our own script averages the atoms' charges, and gives any maximum of the density on a bond between two like atoms of a non-metal or metalloid to those atoms.", "Electrons between the atoms, as in an electride, count as an atom's unless the density has a maximum there."], "structure": {"cell": {"a": 8.092, "b": 10.522, "c": 10.78, "beta": 95.93}, "sites": [["Sr", "4g", 0, 0.2823, 0], ["Ca", "2c", 0, 0, 0.5], ["Ca", "4i", 0.2398, 0, 0.2073], ["Ca", "8j", 0.1162, 0.3153, 0.3556], ["Mg", "4i", 0.18, 0, 0.8462]], "relaxed_in": "r²SCAN", "starting_structure": "a calculated one from the Alexandria database"}, "values": {"mean_charges_e": {"Sr": 1.02, "Ca": 0.41, "Mg": -2.45}, "charges_of_unlike_sites_e": {"Ca1": 0.59, "Ca2": 0.32, "Ca3": 0.41}, "mean_basin_volumes_Å3": {"Sr": 29.1, "Ca": 35.9, "Mg": 73.6}}, "ground_state": {"method": "r²SCAN", "program": "our DFT code", "energy_above_hull_meV_per_atom": 91, "magnetic_order": "none"}, "run_times": {"this_property": ["Our DFT code, r²SCAN single point with Bader charges (11 atoms, 216 k-points): 16 s on 16 vCPUs (AMD EPYC)."]}}